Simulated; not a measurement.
{"formula": "Sr2InSn5", "space_group": "Immm", "property": "relaxed structure and formation energy", "method": {"name": "r²SCAN", "program": "dft", "known_error": "On alloys and other crystals with few anions or none in our tests, it missed measured formation enthalpies by 0.05 eV per atom and volumes by 1.5% on average. Its competing phases and elements may have used any of our builds. Put on one zero, their energies agreed within 0.13 meV per atom in nine of ten, but about one magnetic run in fifty ended in another state."}, "notes": ["A learned potential took the relaxation's first steps, and DFT finished it. No distortion of lower symmetry was looked for, except any that an order of spins or orbitals brings, so the crystal may be unstable against one.", "The values with spin–orbit coupling rest on a further run, with no atom moved. All the others leave it out.", "The hull is built from a list of measured and predicted phases of these elements, in the same method. Most of those were relaxed by a learned potential and then loosely by DFT, which in a few left the potential's cell as it was.", "The states at the Fermi level are averaged over about 0.1 eV.", "A label such as Sn1 counts that element's sites, in the structure's order.", "The formation energy is relative to fcc Sr (ferromagnetic in r²SCAN, unlike the real metal; the moments lower that metal by about 8 meV per Sr atom), tetragonal In and grey Sn.", "Our list of phases has no other structure of this formula, so none was compared.", "r²SCAN puts grey tin, the reference for Sn, about 0.1 eV per atom too far below white tin, the metal (against the real difference in Mehl et al., arXiv:2010.07168). So a metal's formation energy can be about 0.1 eV too high for each Sn atom, as our fit to measured intermetallics also finds, with a wide scatter. That changes its energy above the hull only where elemental Sn is a competing phase."], "values": {"formation_energy_eV_per_atom": -0.341, "energy_above_hull_meV_per_atom": 123, "cohesive_energy_eV_per_atom": 3.13, "band_gap_eV": 0.0, "states_at_fermi_level_per_eV_per_atom": 0.44, "unenhanced_sommerfeld_coefficient_mJ_per_K2_per_mol_of_atoms": 1.03, "density_g_per_cm3": 6.42, "volume_Å3_per_atom": 28.56, "magnetic_order": "none", "formation_energy_with_spin_orbit_eV_per_atom": -0.341, "band_gap_with_spin_orbit_eV": 0.0, "states_at_fermi_level_with_spin_orbit_per_eV_per_atom": 0.44, "dimensions_of_bonding": 3, "is_polar": false, "nearest_neighbours_Å": {"In–Sn": 3.1, "Sn–Sn": 3.14, "Sr–Sr": 3.33}, "neighbours": {"Sr": "2 Sr at 3.33 and 3.38 Å, 10 Sn (4 at 3.54, 4 at 3.55 and 2 at 3.57 Å) and 2 In at 3.58 Å", "In": "6 Sn (4 at 3.10 and 2 at 3.36 Å) and 4 Sr at 3.58 Å", "Sn1": "4 Sn at 3.14 Å, 2 In at 3.36 Å and 4 Sr at 3.57 Å", "Sn2": "1 In at 3.10 Å, 5 Sn at 3.14 to 3.36 Å and 4 Sr (2 at 3.54 and 2 at 3.55 Å)"}, "lowest_mixture_of_other_formulas": [{"formula": "SrSn2", "space_group": "P6_3mc", "share_of_atoms": 0.375, "formation_energy_eV_per_atom": -0.604, "structure_is_by_analogy": true}, {"formula": "SrInSn", "space_group": "P6_3/mmc", "share_of_atoms": 0.375, "formation_energy_eV_per_atom": -0.633, "structure_is_by_analogy": true}, {"formula": "Sn", "share_of_atoms": 0.25}], "energy_above_that_mixture_meV_per_atom": 123}, "structure": {"cell": {"a": 6.322, "b": 6.71, "c": 10.772}, "sites": [["Sr", "4g", 0, 0.2517, 0], ["In", "2b", 0, 0.5, 0.5], ["Sn", "2c", 0.5, 0.5, 0], ["Sn", "8m", 0.2504, 0, 0.2482]], "relaxed_in": "r²SCAN", "before_relaxation": {"source": "a calculated one from the Alexandria database", "space_group": "Immm", "cell": {"a": 6.345, "b": 6.771, "c": 10.828}, "sites": [["Sr", "4g", 0, 0.2515, 0], ["In", "2b", 0, 0.5, 0.5], ["Sn", "2c", 0.5, 0.5, 0], ["Sn", "8m", 0.2504, 0, 0.2482]]}}, "notes_on_the_results": {"notes": ["No moments survive from a start with parallel spins."]}, "run_times": {"relaxation_and_ground_state": ["The learned potential PET-MAD, first guess at the structure, which DFT may not use (8 atoms): 10 s on 4 vCPUs (Intel Xeon).", "r²SCAN single point, 4 runs (8 atoms): from 9 s (48 k-points, spin-polarised) to 20 s (432 k-points) on 4 vCPUs (AMD EPYC), summing to 53 s.", "r²SCAN relaxation, 2 runs (8 atoms): 9 s (180 k-points, 6 steps) and 10 s (432 k-points, 4 steps) on 16 vCPUs (AMD EPYC).", "r²SCAN single point with band energies (8 atoms, 200 k-points, bands at 169 k-points): 15 s on 16 vCPUs (AMD EPYC).", "r²SCAN single point with density of states (8 atoms, 75 k-points, 600-point k-mesh for the density of states): 23 s on 4 vCPUs (AMD EPYC).", "r²SCAN+SOC single point with density of states (8 atoms, 75 k-points, 600-point k-mesh for the density of states): 16 s on 16 vCPUs (AMD EPYC).", "Together these used 19 vCPU-minutes."]}}